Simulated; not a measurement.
{"formula": "Bi2O2Se", "space_group": "I4/mmm", "property": "relaxed structure and ground state", "method": {"name": "revPBE+D3", "program": "dft", "in_general": "The crystal is relaxed with density functional theory in a plane-wave PAW code, using revPBE+D3, with spin. That is revPBE, a GGA functional, with the D3(BJ) correction for dispersion forces. DFT starts from a learned potential's guess (PET-MAD or PET-OMat) where that lies near the starting structure, and from the starting structure too where the guess goes far. A few collinear magnetic orders are tried wherever a moment survives, and the relaxation keeps the starting symmetry unless such an order lowers it. All this is at 0 K, for perfectly ordered crystals, without zero-point energy, spin–orbit coupling or a Hubbard U.", "caveats": ["Spin–orbit coupling, which is left out, may narrow or close this gap. In our tests on 266 insulators with bismuth, pooled over methods from PBE and r²SCAN to hybrids and G₀W₀, it took 0.45 eV off the gap in the median, and up to 1.7."]}, "values": {"volume_Å3_per_atom": 18.25, "density_g_per_cm3": 9.63, "formation_energy_eV_per_atom": -1.02, "band_gap_eV": 0.58, "least_direct_gap_eV": 1.55, "magnetic_order": "none"}, "structure": {"cell": {"a": 3.881, "c": 12.114}, "sites": [["Bi", "4e", 0, 0, 0.3554], ["O", "4d", 0, 0.5, 0.25], ["Se", "2a", 0, 0, 0]], "relaxed_in": "revPBE+D3", "starting_structure": "a calculated one from the Materials Project", "before_relaxation": {"space_group": "I4/mmm", "cell": {"a": 3.891, "c": 12.249}, "sites": [["Bi", "4e", 0, 0, 0.3527], ["O", "4d", 0, 0.5, 0.25], ["Se", "2a", 0, 0, 0]]}}, "notes_on_the_results": {"notes": ["Relaxed Bi₂O₂Se: space group I4/mmm, 5 atoms in the primitive cell, 18.25 Å³ per atom, 9.63 g/cm³", "Neighbours: Bi has 4 O at 2.32 Å and 4 Se at 3.26 Å. O has 4 Bi at 2.32 Å. Se has 8 Bi at 3.26 Å. The shortest Bi–Bi distance is 3.50 Å.", "Formation energy: −1.020 eV per atom, from rhombohedral Bi (space group R-3m), O₂ molecules and trigonal Se (space group P3_121).", "Magnetism: no moments survive from a start with parallel spins.", "Band gap (revPBE+D3): 0.58 eV, indirect, from a point near k = (0.52, 0, 0.12) to Γ. The least direct gap is 1.55 eV, at Γ. Spin–orbit coupling, which is left out, may narrow or close this gap. In our tests on 266 insulators with bismuth, pooled over methods from PBE and r²SCAN to hybrids and G₀W₀, it took 0.45 eV off the gap in the median, and up to 1.7. Here k is in the reciprocal axes of the conventional cell."]}, "run_times": {"this_calculation": ["revPBE+D3 single point (5 atoms, 100 k-points, spin-polarised): 10 s on 4 vCPUs (Intel Xeon).", "revPBE+D3 relaxation, 2 runs (5 atoms): 6 s (400 k-points, 4 steps) and 8 s (243 k-points, 7 steps) on 4 vCPUs (AMD EPYC).", "revPBE+D3 single point with band energies, 3 runs (5 atoms, 243 k-points): from 2 s (bands at 10 k-points) to 5 s (bands at 19 k-points) on 4 vCPUs, summing to 10 s.", "s-dftd3, D3 dispersion energies at several volumes (5 atoms): 1 s on 4 vCPUs (AMD EPYC).", "Together these used 2.3 vCPU-minutes."]}}